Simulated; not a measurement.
{"formula": "TaPd5Zn4", "space_group": "P4/mmm", "property": "relaxed structure and formation energy", "method": {"name": "r²SCAN", "program": "dft", "known_error": "On alloys and other crystals with few anions or none in our tests, it missed measured formation enthalpies by 0.05 eV per atom and volumes by 1.5% on average. Its competing phases and elements may have used any of our builds. Put on one zero, their energies agreed within 0.13 meV per atom in nine of ten, but about one magnetic run in fifty ended in another state."}, "notes": ["A learned potential took the relaxation's first steps, and DFT finished it. No distortion of lower symmetry was looked for, except any that an order of spins or orbitals brings, so the crystal may be unstable against one.", "The values with spin–orbit coupling rest on a further run, with no atom moved. All the others leave it out.", "The hull is built from a list of measured and predicted phases of these elements, in the same method. Most of those were relaxed by a learned potential and then loosely by DFT, which in a few left the potential's cell as it was.", "In our tests the cohesive energies of 22 transition metals missed by 0.4 eV per atom on average, and a compound carries its elements' errors in proportion.", "The states at the Fermi level are averaged over about 0.1 eV.", "A label such as Pd1 counts that element's sites, in the structure's order.", "The formation energy is relative to bcc Ta, fcc Pd (ferromagnetic in r²SCAN, unlike the real metal; the moments lower that metal by about 10 meV per Pd atom) and hcp Zn.", "Our list of phases has no other structure of this formula, so none was compared."], "values": {"formation_energy_eV_per_atom": -0.534, "energy_above_hull_meV_per_atom": 18, "cohesive_energy_eV_per_atom": 3.97, "band_gap_eV": 0.0, "states_at_fermi_level_per_eV_per_atom": 0.34, "unenhanced_sommerfeld_coefficient_mJ_per_K2_per_mol_of_atoms": 0.8, "density_g_per_cm3": 11.28, "volume_Å3_per_atom": 14.35, "magnetic_order": "none", "formation_energy_with_spin_orbit_eV_per_atom": -0.531, "band_gap_with_spin_orbit_eV": 0.0, "states_at_fermi_level_with_spin_orbit_per_eV_per_atom": 0.34, "dimensions_of_bonding": 3, "is_polar": false, "nearest_neighbours_Å": {"Pd–Zn": 2.64, "Ta–Pd": 2.82}, "neighbours": {"Ta": "8 Pd at 2.82 Å and 4 Ta at 2.86 Å [cuboctahedron]", "Pd1": "8 Zn at 2.64 Å and 4 Pd at 2.86 Å [cuboctahedron]", "Pd2": "4 Zn at 2.65 Å, 4 Ta at 2.82 Å and 4 Pd at 2.86 Å [cuboctahedron]", "Pd3": "8 Zn at 2.64 Å and 4 Pd at 2.86 Å [cuboctahedron]", "Zn1": "8 Pd (4 at 2.64 and 4 at 2.65 Å) and 4 Zn at 2.86 Å [cuboctahedron]", "Zn2": "8 Pd at 2.64 Å and 4 Zn at 2.86 Å [cuboctahedron]"}, "shortest_distances_of_other_pairs_Å": {"Ta–Zn": 3.68}, "lowest_mixture_of_other_formulas": [{"formula": "PdZn", "space_group": "P4/mmm", "share_of_atoms": 0.8, "formation_energy_eV_per_atom": -0.596, "structure_is_from": "the Materials Project"}, {"formula": "TaPd", "space_group": "P4/nmm", "share_of_atoms": 0.2, "formation_energy_eV_per_atom": -0.374, "structure_is_from": "the Materials Project"}], "energy_above_that_mixture_meV_per_atom": 18}, "structure": {"cell": {"a": 2.861, "c": 17.533}, "sites": [["Ta", "1a", 0, 0, 0], ["Pd", "1d", 0.5, 0.5, 0.5], ["Pd", "2h", 0.5, 0.5, 0.1122], ["Pd", "2h", 0.5, 0.5, 0.3064], ["Zn", "2g", 0, 0, 0.2101], ["Zn", "2g", 0, 0, 0.4034]], "relaxed_in": "r²SCAN", "before_relaxation": {"source": "a calculated one from the Alexandria database", "space_group": "P4/mmm", "cell": {"a": 2.902, "c": 17.605}, "sites": [["Ta", "1a", 0, 0, 0], ["Pd", "1d", 0.5, 0.5, 0.5], ["Pd", "2h", 0.5, 0.5, 0.1113], ["Pd", "2h", 0.5, 0.5, 0.306], ["Zn", "2g", 0, 0, 0.2089], ["Zn", "2g", 0, 0, 0.4033]]}}, "notes_on_the_results": {"notes": ["No lower state came from starting with parallel or opposed spins."]}, "run_times": {"relaxation_and_ground_state": ["The learned potential PET-MAD, first guess at the structure, which DFT may not use (10 atoms): 12 s on 4 vCPUs (AMD EPYC).", "r²SCAN single point, 8 runs: from 9 s (10 atoms, 288 k-points, light settings) to 26 s (20 atoms, 121 k-points, spin-polarised, light settings) on 4 vCPUs (Intel Xeon), summing to 2.1 min.", "r²SCAN single point, 3 runs (20 atoms, 144 k-points, spin-polarised, light settings): 19 to 28 s each on 16 vCPUs (Intel Xeon), summing to 69 s.", "r²SCAN relaxation, 2 runs (10 atoms, 5 steps): 15 s (324 k-points) and 22 s (576 k-points) on 16 vCPUs (Intel Xeon).", "r²SCAN single point with band energies (10 atoms, 392 k-points, bands at 175 k-points): 18 s on 16 vCPUs (Intel Xeon).", "r²SCAN single point with density of states (10 atoms, 162 k-points, 1,296-point k-mesh for the density of states): 22 s on 4 vCPUs (Intel Xeon).", "r²SCAN+SOC single point with density of states (10 atoms, 162 k-points, 1,296-point k-mesh for the density of states): 26 s on 16 vCPUs (Intel Xeon).", "Together these used 51 vCPU-minutes."]}}